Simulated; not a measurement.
{"formula": "RbKNa2Br4", "space_group": "P2/m", "property": "electric field gradients and quadrupole couplings", "method": {"name": "r²SCAN+rVV10", "program": "dft", "known_error": "In our tests on 74 crystals, 83 quadrupole couplings of various elements lay typically 10% from the measured ones, and within 25% four times in five, though small ones can be far off."}, "notes": ["The gradients are for atoms at rest. Vzz is the tensor's principal value of largest size. A coupling is the size of eQVzz/h, for the isotope's tabulated quadrupole moment Q (Stone, IAEA, INDC(NDS)-0833, 2021). A site's number counts its element's sites in the structure's order.", "The remaining notes are on the crystal's structure and ground state.", "The gap of a halide in r²SCAN+rVV10 is typically 25 to 35% too narrow, by our tests."], "structure": {"cell": {"a": 7.656, "b": 4.412, "c": 7.822, "beta": 108.99}, "sites": [["Rb", "1a", 0, 0, 0], ["K", "1e", 0.5, 0.5, 0], ["Na", "1f", 0, 0.5, 0.5], ["Na", "1g", 0.5, 0, 0.5], ["Br", "2m", 0.2457, 0, 0.7198], ["Br", "2n", 0.2674, 0.5, 0.2851]], "relaxed_in": "r²SCAN+rVV10", "starting_structure": "a calculated one from the Alexandria database"}, "values": {"sites": {"Rb": {"Vzz_1e21_V_per_m2": -2.57, "asymmetry": 0.29, "isotope": "87Rb", "quadrupole_coupling_size_MHz": 8.3, "highest_NQR_line_MHz": 4.21}, "K": {"Vzz_1e21_V_per_m2": -1.03, "asymmetry": 0.23, "isotope": "39K", "quadrupole_coupling_size_MHz": 1.5, "highest_NQR_line_MHz": 0.759}, "Na1": {"Vzz_1e21_V_per_m2": 0.23, "asymmetry": 0.37, "isotope": "23Na", "quadrupole_coupling_size_MHz": 0.573, "highest_NQR_line_MHz": 0.293}, "Na2": {"Vzz_1e21_V_per_m2": 0.21, "asymmetry": 0.38, "isotope": "23Na", "quadrupole_coupling_size_MHz": 0.528, "highest_NQR_line_MHz": 0.271}, "Br1": {"Vzz_1e21_V_per_m2": -1.4, "asymmetry": 0.2, "Vzz_axis": "along its bonds to Na and Rb", "isotope": "79Br", "quadrupole_coupling_size_MHz": 10.4, "highest_NQR_line_MHz": 5.25}, "Br2": {"Vzz_1e21_V_per_m2": 1.41, "asymmetry": 0.7, "Vzz_axis": "along its bonds to K and Na", "isotope": "79Br", "quadrupole_coupling_size_MHz": 10.5, "highest_NQR_line_MHz": 5.66}}}, "ground_state": {"method": "r²SCAN+rVV10", "program": "dft", "energy_above_hull_meV_per_atom": 24, "magnetic_order": "none"}, "notes_on_the_results": {"notes": ["By Löwdin's projections, Br1's p orbital along the axis of Vzz holds 1.92 electrons, and the two across it 1.92 each on average; Br2's p orbital along the axis of Vzz holds 1.92 electrons, and the two across it 1.92 each on average. These counts move charge from anions to cations, so they compare only between sites with like neighbours, and to about 0.03 electron. In our tests an imbalance of under 0.2 electron followed the gradient poorly."]}, "run_times": {"this_property": ["r²SCAN+rVV10 single point with electric field gradients (8 atoms, 144 k-points): 16 s on 4 vCPUs (Intel Xeon).", "r²SCAN+rVV10 single point (8 atoms, 144 k-points): 24 s on 4 vCPUs (Intel Xeon).", "Together these used 2.7 vCPU-minutes."]}}